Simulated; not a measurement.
{"formula": "Sr(SH)2·2H2O", "space_group": "C2/m", "property": "relaxed structure and formation energy", "method": {"name": "r²SCAN+rVV10", "program": "dft", "known_error": "On molecular and organic crystals with hydrogen in our tests, none with a Hubbard U, it put 14 formation energies 0.1 eV per atom below their measured enthalpies, and made volumes 5% too small, on average. Its competing phases and elements may have used any of our builds. Put on one zero, their energies agreed within 0.13 meV per atom in nine of ten, but about one magnetic run in fifty ended in another state."}, "notes": ["A learned potential took the relaxation's first steps, and DFT finished it. No distortion of lower symmetry was looked for, except any that an order of spins or orbitals brings, so the crystal may be unstable against one.", "The hull is built from a list of measured and predicted phases of these elements, in the same method. Most of those were relaxed by a learned potential and then loosely by DFT, which in a few left the potential's cell as it was.", "The formation energy leaves out zero-point energy, which matters with so much hydrogen.", "A label such as H1 counts that element's sites, in the structure's order.", "Our list of phases has no other structure of this formula, so none was compared.", "The gap in r²SCAN+rVV10 is typically 20 to 30% too narrow, by our tests."], "values": {"formation_energy_eV_per_atom": -1.06, "energy_above_hull_meV_per_atom": 24, "cohesive_energy_eV_per_atom": 3.59, "band_gap_eV": 4.23, "gap_is_direct": false, "least_direct_gap_eV": 4.35, "density_g_per_cm3": 2.24, "volume_Å3_per_atom": 12.8, "magnetic_order": "none", "dimensions_of_bonding": 1, "is_polar": false, "nearest_neighbours_Å": {"O–H": 0.98, "H–S": 1.35, "Sr–O": 2.56}, "neighbours": {"Sr": "2 O at 2.56 Å (180° apart) and 4 S at 3.02 Å [SrO₂S₄ octahedron, angles 80 to 100°]", "O": "2 H at 0.98 Å (103° apart) and 1 Sr at 2.56 Å", "H1": "1 S at 1.35 Å, facing 1 S at 2.73 Å (S–H···S 136°)", "H2": "1 O at 0.98 Å, facing 1 S at 2.37 Å (O–H···S 162°)", "S": "1 H at 1.35 Å and 2 Sr at 3.02 Å (Sr–S–Sr 100°)"}, "lowest_mixture_of_other_formulas": [{"formula": "H2O", "space_group": "R-3", "share_of_atoms": 0.545, "formation_energy_eV_per_atom": -1.067, "structure_is_from": "the Materials Project"}, {"formula": "Sr(H2S)(SH)2", "space_group": "Pmc2_1", "share_of_atoms": 0.364, "formation_energy_eV_per_atom": -0.759, "structure_is_by_analogy": true}, {"formula": "SrS", "space_group": "Fm-3m", "share_of_atoms": 0.091, "formation_energy_eV_per_atom": -2.489, "structure_is_from": "the Materials Project"}], "energy_above_that_mixture_meV_per_atom": 24}, "structure": {"cell": {"a": 11.5, "b": 4.629, "c": 5.824, "beta": 114.69}, "sites": [["Sr", "2a", 0, 0, 0], ["O", "4i", 0.1533, 0, 0.4696], ["H", "4i", 0.5015, 0, 0.3306], ["H", "8j", 0.1601, 0.1659, 0.5786], ["S", "4i", 0.3795, 0, 0.1543]], "relaxed_in": "r²SCAN+rVV10", "before_relaxation": {"source": "a calculated one from the Alexandria database", "space_group": "C2/m", "cell": {"a": 12.8, "b": 4.639, "c": 5.766, "beta": 111.99}, "sites": [["Sr", "2a", 0, 0, 0], ["O", "4i", 0.1386, 0, 0.4577], ["H", "4i", 0.4918, 0, 0.3287], ["H", "8j", 0.1468, 0.1674, 0.5699], ["S", "4i", 0.3851, 0, 0.1568]]}}, "notes_on_the_results": {"notes": ["Through its 2 O and 4 S, Sr shares edges with 2 Sr.", "The strongest bonds, judged by their lengths, form chains, and the shortest contact between those is H–H at 1.99 Å. Between atoms other than H it is O–O at 3.13 Å.", "The formation energy is relative to fcc Sr (ferromagnetic in r²SCAN+rVV10, unlike the real metal; the moments lower that metal by about 8 meV per Sr atom), O₂ molecules, H₂ molecules and orthorhombic S₈.", "No moments survive from a start with parallel spins.", "The band gap is indirect, from the zone-boundary point k = (0, 0, 0.5) to Γ. The least direct gap lies at Γ. Here k is in the reciprocal axes of the conventional cell."]}, "run_times": {"relaxation_and_ground_state": ["The learned potential PET-MAD, first guess at the structure, which DFT may not use (11 atoms): 9 s on 4 vCPUs (Intel Xeon).", "r²SCAN+rVV10 single point (11 atoms, 60 k-points, spin-polarised): 6 s on 4 vCPUs (AMD EPYC).", "r²SCAN+rVV10 relaxation, 3 runs (11 atoms): from 4 s (60 k-points, 2 steps) to 12 s (315 k-points, 2 steps) on 16 vCPUs (Intel Xeon), summing to 23 s.", "r²SCAN+rVV10 single point with band energies (11 atoms, 60 k-points, bands at 113 k-points): 8 s on 16 vCPUs (Intel Xeon).", "r²SCAN+rVV10 single point with band energies (11 atoms, 60 k-points, bands at 20 k-points): 7 s on 4 vCPUs (Intel Xeon).", "Together these used 9.7 vCPU-minutes."]}}